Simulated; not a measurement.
{"formula": "Na4Ge2S5", "space_group": "P-1", "property": "refractive index and optical absorption", "method": {"name": "r²SCAN by independent particles, moved to HSE06's gap, without excitons, local fields, phonons or spin–orbit coupling", "program": "dft", "known_error": "In our tests on 54 crystals with direct gaps over 1.2 eV, it missed the refractive index measured below the gap by 3% on average, while Abbe numbers were about a quarter too high, and absorption near the edge was often only half the measured."}, "notes": ["The onsets share the error of HSE06's gap. In our tests on 150 semiconductors to which it gave 1 to 4 eV, HSE06 missed the measured gap by 0.3 eV on average, and was up to about 1 eV too narrow in ionic ones.", "Coordinates of k are in the reciprocal axes of the conventional cell.", "The remaining notes are on the crystal's structure and ground state.", "The gap in r²SCAN is typically 20 to 30% too narrow, by our tests."], "values": {"refractive_index_at_long_wavelengths": 2.14, "electronic_permittivity": 4.59, "refractive_index_at_589_nm": 2.25, "refractive_index_at_589_nm_by_polarisation": {"nearly perpendicular to the ac plane": 2.18, "at 9° from a": 2.27, "at 12° from c": 2.29}, "birefringence_at_long_wavelengths": 0.113, "birefringence_at_589_nm": 0.116, "abbe_number": 14, "onset_of_direct_absorption_at_1_per_μm_eV": 3.44, "onset_above_band_gap_eV": 0.12, "onset_of_direct_absorption_at_10_per_μm_eV": 3.69, "direct_absorption_at_589_nm_per_μm": 0, "efficiency_of_an_ideal_solar_cell_0.5_μm_thick_by_direct_absorption_percent": 1.4}, "structure": {"cell": {"a": 6.795, "b": 7.787, "c": 10.201, "alpha": 73.6, "beta": 70.65, "gamma": 81.62}, "sites": [["Na", "1a", 0, 0, 0], ["Na", "1h", 0.5, 0.5, 0.5], ["Na", "2i", 0.0797, 0.4809, 0.3167], ["Na", "2i", 0.2032, 0.0011, 0.5958], ["Na", "2i", 0.2684, 0.5036, 0.8965], ["Ge", "2i", 0.3813, 0.1606, 0.1654], ["Ge", "2i", 0.4263, 0.8379, 0.2293], ["S", "2i", 0.0656, 0.2468, 0.1521], ["S", "2i", 0.1693, 0.7461, 0.4256], ["S", "2i", 0.2638, 0.2505, 0.7475], ["S", "2i", 0.3656, 0.7376, 0.0524], ["S", "2i", 0.4563, 0.2534, 0.3257]], "relaxed_in": "r²SCAN", "starting_structure": "a guess, made by putting other elements into another crystal's structure, and relaxing or resizing it with learned potentials"}, "ground_state": {"method": "r²SCAN", "program": "dft", "energy_above_hull_meV_per_atom": 0, "magnetic_order": "none"}, "notes_on_the_results": {"notes": ["Every transition is moved up by 0.57 eV, which makes the least direct gap 3.43 eV, as in HSE06. The band gap in HSE06 is 3.32 eV, and without phonons nothing is absorbed between the two.", "The transition across r²SCAN's least direct gap, at the zone-boundary point k = (0, 0.5, 0), is allowed: its Kane energy 2|p|²/m is 1.10 eV, as a mean over polarisations.", "Some polarisation reaches 1 per μm at 3.43 eV, and at 3.72 eV all of them do, a spread of 0.29 eV. The first polarisation lies at 31° from b and the last along a, 72° apart.", "Up to 10 eV, the mean ε₂, smoothed by 0.1 eV, has peaks of 5.2 at 5.4 eV, 6.5 at 6.5 eV and 6.8 at 7.9 eV."]}, "run_times": {"this_property": ["HSE06 single point with band energies (22 atoms, 24 k-points, bands at 5 k-points): 31 s on 32 vCPUs (Intel Xeon).", "r²SCAN single point with independent-particle optics (22 atoms, 40 k-points, 20-point k-mesh for the optics, 186 bands, k·p interpolation between the k-points): 66 s on 16 vCPUs (Intel Xeon).", "r²SCAN single point with independent-particle optics (22 atoms, 40 k-points, 1 k-point for the optics, 42 empty bands): 17 s on 16 vCPUs (AMD EPYC).", "Together these used 39 vCPU-minutes."]}}